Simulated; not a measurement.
{"formula": "In2SbAs", "space_group": "P-4m2", "property": "dilute substitutional solute", "of": {"solute": "Si"}, "method": {"name": "r²SCAN+rVV10 supercell, relaxed in a fixed cell and corrected for its strain", "program": "dft", "known_error": "In pure non-magnetic metals, plain r²SCAN missed 22 measured heats of solution by 0.13 eV on average and up to 0.5, 32 changes of volume by 0.6 Å³ and up to 3.8, with transition metals' the worst, and 18 bindings with a vacancy by 0.07 eV and up to 0.2, and all three heats at saturation were 0.3 to 0.7 eV too high; no compound was checked."}, "notes": ["One atom of Si took the place of one of As or Sb or In in a supercell of 48 atoms that repeats every 11.8 Å, and the atoms were relaxed in the fixed cell. Each of three unlike sites was calculated.", "No site between the atoms was calculated. Each relaxation kept its starting symmetry, so a lower form with less would have been missed. Zero-point motion and the entropy of vibrations are left out.", "The values leave out spin–orbit coupling."], "caution": "Some of these results are doubtful; see the notes after them.", "structure": {"cell": {"a": 4.456, "c": 6.309}, "sites": [["In", "2g", 0, 0.5, 0.2669], ["Sb", "1a", 0, 0, 0], ["As", "1c", 0.5, 0.5, 0.5]], "relaxed_in": "r²SCAN+rVV10", "starting_structure": "an ordered model of a disordered alloy, made by putting other elements into a structure from the Materials Project or the Crystallography Open Database and relaxing it with the learned potential PET-OMat"}, "values": {"heat_of_solution_from_its_element_eV": null, "heat_of_solution_at_saturation_eV": null, "change_of_volume_Å3_per_solute_atom": null}, "ground_state": {"method": "r²SCAN+rVV10", "program": "dft", "energy_above_hull_meV_per_atom": 23, "magnetic_order": "none"}, "notes_on_the_results": {"notes": ["With the Si on In, a check fails. The electrons or holes that it frees crowd the bands of so small a supercell, which can make its energy far too high. So the numbers below are only as calculated, and none counts as a value.", "Its heat of solution on As is 0.78 eV, counted from Si (space group Fd-3m). That is for the growth of the host that favours the solute most, with a chemical potential, counted from the element at 0 K, of −0.72 eV for As, in equilibrium with elemental In and solid InSb from the Materials Project. It would be 0.81 eV on Sb and 1.04 eV on In, in the growth that favours each. So those differences aren't site preferences. In a growth in which the host is poorest in As, the Si prefers the site of As to that of Sb by 0.03 eV. In a growth in which the host is poorest in Sb, the Si prefers the site of As to that of Sb by 0.03 eV. In a growth in which the host is poorest in In, the Si prefers the site of In to that of As by 0.15 eV. None of the compounds of Si that were calculated would form first in that growth, so the heat at saturation is the same. The higher that is, the less dissolves. The host lies 23 meV per atom above its competing phases, which set the chemical potentials. Its own atoms' are on average that much higher, and one element's may be several times that, which would shift the heats.", "Relaxing moves the nearest atoms: 4 In by 0.08 Å inwards on average. By the cell's stress and the host's bulk modulus, each atom of Si would shrink the crystal by 3.2 Å³, or 10% of a mean atom's volume. No moment was put on the solute.", "Only the neutral solute was calculated. The host's bands only touch or overlap slightly, so the real crystal may have a gap, and a charged solute may then cost less.", "The remaining notes are on the crystal's structure and ground state.", "Another structure of this formula, one from Alexandria in space group I-42d, lies 13 meV per atom below the crystal.", "The ground state's bands, in r²SCAN+rVV10, touch or overlap only slightly, and that functional can close a real gap."]}, "run_times": {"this_property": ["Choice of a supercell: 4 s on 16 vCPUs (Intel Xeon).", "r²SCAN+rVV10 single point, 6 runs: from 15 s (4 atoms, 1,344 k-points) to 4.9 min (48 atoms, 112 k-points) on 16 vCPUs (AMD EPYC), summing to 15 min.", "r²SCAN+rVV10 relaxation in a fixed cell, 6 runs (48 atoms, 12 k-points): from 52 s (4 steps) to 76 s (5 steps) on 16 vCPUs (AMD EPYC), summing to 6.4 min.", "Together these used 5.7 vCPU-hours.", "Its runs, timed or not, include those on the perfect crystal, but not any shared ones behind its elements' energies and its competing phases."]}}